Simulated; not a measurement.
{"formula": "FeScIrO6", "space_group": "P-31c", "property": "magnetic ground state among collinear orders", "method": {"name": "r²SCAN+U (U = 2.5 eV on Fe)", "program": "dft", "known_error": "On oxides and halides with a U in our tests, it told rightly whether a magnet has a net moment or is an antiferromagnet in 158 of 184, missed measured ordered moments by 0.3 μB on average, and gave an order to 10 of 11 that really have none. Its competing phases and elements may have used one too. Put on one zero, their energies agreed within 0.13 meV per atom in nine of ten, but about one magnetic run in fifty ended in another state."}, "notes": ["The moments are spins alone, and a site's is that within a sphere whose radius is about 0.4 of its atom's shortest bond. That holds only a third to three quarters of a 4d or 5d ion's spin.", "The values with spin–orbit coupling rest on a further run, with no atom moved and the spins started along c. All the others leave it out.", "The magnetic orders were compared without spin–orbit coupling, which is strong on Ir, and can change which is lowest."], "caution": "Some of these results are doubtful; see the notes after them.", "values": {"magnetic_order": "ferrimagnetic", "kind_of_order_is_decided_in_this_method": true, "net_moment_μB_per_formula_unit": 2.0, "magnetisation_T": 0.24, "site_moments_μB": {"Fe": 3.97, "Ir": -1.01, "O": -0.13}, "with_spin_orbit": {"sizes_of_spin_moments_μB": {"Fe": 3.97, "Ir": 0.94}, "net_spin_moment_μB_per_formula_unit": 2.18}, "without_it_on_the_same_k_points": {"sizes_of_spin_moments_μB": {"Fe": 3.97, "Ir": 1.01}, "net_spin_moment_μB_per_formula_unit": 2.0}, "list_of_orders": [{"order": "the ground state's order (spins opposed in all of the Fe–Ir pairs at 3.67 Å, none of the Fe–Fe pairs at 4.36 Å and none of the Ir–Ir pairs at 5.27 Å)", "energy_meV_per_magnetic_atom": -167}, {"order": "spins opposed in 2/3 of the Fe–Ir pairs at 3.67 Å, none of the Fe–Fe pairs at 4.36 Å and 2/3 of the Ir–Ir pairs at 5.27 Å", "energy_meV_per_magnetic_atom": -147}, {"order": "spins opposed in half of the Fe–Ir pairs at 3.67 Å, all of the Fe–Fe pairs at 4.36 Å and 2/3 of the Ir–Ir pairs at 5.27 Å", "energy_meV_per_magnetic_atom": -125}, {"order": "parallel spins", "energy_meV_per_magnetic_atom": 0}]}, "structure": {"cell": {"a": 5.09, "c": 8.705}, "sites": [["Fe", "2b", 0, 0, 0], ["Sc", "2c", "1/3", "2/3", 0.25], ["Ir", "2d", "2/3", "1/3", 0.25], ["O", "12i", 0.0224, 0.3476, 0.6263]], "relaxed_in": "r²SCAN+U (U = 2.5 eV on Fe)", "starting_structure": "a calculated one from the Alexandria database"}, "ground_state": {"method": "r²SCAN+U", "program": "dft", "energy_above_hull_meV_per_atom": 99}, "notes_on_the_results": {"notes": ["By their coarse meshes of k-points, the list's energies can be several meV off.", "Spins are opposed in all of the Fe–Ir pairs at 3.66 Å and in none of the Fe–Fe pairs at 4.35 Å.", "This is the lowest state found from 14 collinear starts. The list's distances and energies, per Fe or Ir atom, are from rougher runs with fewer k-points, on the structure relaxed from parallel spins. With the two compared states relaxed and with the full k-points, this state lies 174 meV per Fe or Ir atom below parallel spins. The list leaves out further states, from −123 up.", "The electrons with a U may settle in several states, and this is the lowest that a search found in this cell.", "The crystal has moments on Ir, which has no U, and in our tests on such compounds so narrow a gap in r²SCAN+U was typically a seventh of HSE06's."]}}